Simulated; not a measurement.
{"formula": "CaAg6Sn6", "space_group": "Immm", "property": "optical response and colour of a metal", "method": {"name": "r²SCAN", "program": "dft", "known_error": "In our tests on 21 metals, its reflectance near 633 nm missed the measured one by 4 percentage points in the median, but by 19 to 28 in copper, TiN and AuAl₂, and in an earlier test by 38 in VN."}, "notes": ["The spectrum is that of independent particles, without local fields or spin–orbit coupling. The free electrons' damping isn't calculated, but taken as 0.1 eV. The transitions between bands are smeared by 0.1 eV, and their lifetimes, which would smooth peaks and dips, are left out.", "A reflectance is a flat surface's at normal incidence, and the colour is that of its mirror reflection in daylight. They and ε are means over polarisations. The film is free-standing and has that mean ε, and the sunlight is AM1.5G. The sphere is far smaller than the wavelength, and a value for a range is a mean over photon energy.", "r²SCAN puts the filled d bands of Ag too high, so any transitions from them begin too low, in a true metal by some tenths of an eV.", "The lowest plasmon is taken as the first energy at which ε₁ rises through zero with an ε₂ under 2, or under 5 if that zero is sharp. The strongest peak of energy loss can lie far higher. Over 8 eV ε₁ often grazes zero, so the plasmon can be many eV wide, and another zero could have counted. Its energy hasn't been tested against measurement.", "The remaining notes are on the crystal's structure and ground state.", "r²SCAN puts grey tin, the reference for Sn, about 0.1 eV per atom too far below white tin, the metal (against the real difference in Mehl et al., arXiv:2010.07168). So a metal's formation energy can be about 0.1 eV too high for each Sn atom, as our fit to measured intermetallics also finds, with a wide scatter. That changes its energy above the hull only where elemental Sn is a competing phase."], "values": {"unscreened_plasma_energy_of_free_electrons_eV": 4.85, "least_unscreened_plasma_energy_over_polarisations_eV": 4.11, "polarisation_of_plasmon_and_onset": "along c", "lowest_plasmon_eV": 11.52, "interband_onset_eV": null, "reflectance_percent": {"450 nm": 67, "550 nm": 71, "633 nm": 71, "650 nm": 70}, "permittivity_at_633_nm": {"ε1": -16, "ε2": 27}, "interband_ε2": {"0.5 eV": 122, "0.75 eV": 66, "1 eV": 46, "1.25 eV": 37, "1.5 eV": 36, "2 eV": 26, "3 eV": 12, "5 eV": 3.7}, "plasmonic_quality_−ε1/ε2_at_633_nm": 0.57, "colour_CIELAB": {"L*": 87, "a*": -1, "b*": 2, "C*": 2}, "sunlight_absorbed_by_an_opaque_piece_percent": 28, "daylight_through_a_10_nm_film_percent": 17, "width_of_hyperbolic_range_eV": 0.0, "absorption_of_a_small_sphere_in_water_um2_per_um3": {"400 to 700 nm": 12, "700 to 1350 nm": 3.3}, "mean_interband_ε2_from_800_to_2500_nm": 56}, "structure": {"cell": {"a": 5.893, "b": 9.605, "c": 10.219}, "sites": [["Ca", "2a", 0, 0, 0], ["Ag", "4h", 0, 0.2475, 0.5], ["Ag", "8k", 0.25, 0.25, 0.25], ["Sn", "4g", 0, 0.3469, 0], ["Sn", "4i", 0, 0, 0.3328], ["Sn", "4j", 0.5, 0, 0.1627]], "relaxed_in": "r²SCAN", "starting_structure": "a calculated one from the Alexandria database"}, "ground_state": {"method": "r²SCAN", "program": "dft", "energy_above_hull_meV_per_atom": 76, "magnetic_order": "none"}, "notes_on_the_results": {"notes": ["The free electrons' plasma energy is 4.85 eV (5.1 along a, 4.1 along b and 5.3 along c). The plasmon is given for light polarised along c, where the crystal conducts best. With the transitions between bands, the lowest plasmon lies at 11.52 eV, where that polarisation's ε₁ rises through zero and ε₂, with the free electrons' part, is 0.92.", "For light polarised along c, the ε₂ of the transitions between bands is already over 1 at 0.3 eV, the lowest energy that is looked at, so no onset is given. A clear window, in which it stays under 1 just above the plasmon, is looked for only where the plasmon lies under 5 eV.", "At 633 nm, depending on the polarisation, it reflects 68% along a, 71% along b and 73% along c, a contrast of 5 points.", "The absorption of a small sphere of it in water has no strong, clear peak between 0.5 and 5 eV, but rises to 143 μm² per μm³ by 5 eV. The sphere's plasmon needs ε₁ near −3.5 and a small ε₂.", "From 1.29 eV to 1.47 eV, ε₁ is negative for one polarisation and positive for another. But to count as hyperbolic it has to be larger in size than ε₂ in both, and no such range is 0.05 eV wide. Within that stretch it comes nearest at 1.36 eV, where ε is −19 + 36i along a, 2.6 + 40i along b and −24 + 37i along c."]}, "run_times": {"this_property": ["r²SCAN single point with independent-particle optics (13 atoms, 256 k-points, 128-point k-mesh for the optics, 193 bands, k·p interpolation between the k-points): 2.8 min on 4 vCPUs (AMD EPYC)."]}}